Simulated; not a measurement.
{"series": "The residual resistivity of Ru2Si (space group Pnma) as it loses its order", "what_changes": "the long-range chemical order, and lastly the lattice", "about": "These values are gathered from the members' own records, and the series may have further members that aren't given here. A pair of members is compared in the methods that have both. The methods disagree on it if two put it in opposite orders, each by more than any stated margin, and it's otherwise too close to tell if one is within that margin. Signs are counted likewise. A percentage is null where the mean size is within the margin. Agreement between methods doesn't show that they're right.", "quantities": [{"quantity": "the residual resistivity, in µΩ·cm", "methods_and_checks": [{"for": ["an order of 0.74"], "about": "The Kubo–Greenwood formula on plane-wave DFT in VASP, with our own extrapolation from an added scattering rate η to none, in three random supercells of about 200 sites, with their atoms at rest after relaxations by a learned potential and then PBEsol. The cells' scatter leaves a value unsure by several per cent or more, in all the methods alike, so close members' order is unsure. We didn't calculate whether a crystal would hold so much disorder. We compared about 680 of our results with about 3 defects for each 100 sites, in PBEsol, with the dilute limit by another method and program, which they needn't match exactly. In hosts with ample carriers, about 530 defects with no spin gave a median of 0.99 times that limit, with four fifths between 0.78 and 1.22 times, and all between 0.3 and 2.5. Another 70 weak scatterers, whose limit is under 5 µΩ·cm, gave 0.8 to 2.3 times, and 34 that were run with spin 0.2 to 1.9. In semimetals and other hosts with few carriers, 46 gave 0.1 to 3.3 times. That leaves out the cases that we call unresolved and ten whose guests lay in another place, and no larger amount was compared. The functionals share these errors, so their spread is no bound on them. This method narrowly passed its lab check on crystals. r²SCAN (or PBEsol, for three with moments) was off by a factor of 1.32 on average, where our limit for passing is 1.35, against the measured residual resistivities of 21 crystals with 2 to 26% of vacancies or solutes. It gave 0.6 to 1.3 times the measured value, but 3.5 times for one nitride whose perfect crystal is unstable. It put in the right order all ten pairs that differ only in amount, and whose measured values differ by over 20%. None had interstitials or exchanged atoms, and none was of NiAl, TiN, Ru, Mo, Rh or Ir."}, {"for": ["amorphous"], "about": "The Kubo–Greenwood formula on plane-wave DFT in VASP, with our own extrapolation from an added scattering rate η to none, in three glasses of about 140 atoms that a learned potential quenched, with their atoms at rest after relaxations by a learned potential and then PBEsol. The cells' scatter leaves a value unsure by several per cent or more, in all the methods alike, so close members' order is unsure. We haven't tested the size of the glass's cell, or the speed of its quench. This method missed its lab check on glasses. r²SCAN (or PBEsol, for one with moments) was off by a factor of 1.5 on average, where our limit for passing is 1.35, against the measured resistivities of 14 amorphous alloys of transition metals with Si, Al or N. It was too low for 12 of them, and sevenfold too low for the richest in Si. It also put two of Ti with Si in the wrong order, among three pairs that differ only in composition. All were of two elements, only one had N, and none had Cu, Ru, Rh, Ir, B, C, O or two transition metals."}], "members": [{"member": "an order of 0.74", "r²SCAN": 185.0, "PBEsol": 175.0, "LDA": 173.0}, {"member": "amorphous", "r²SCAN": 181.0, "PBEsol": 170.0, "LDA": 168.0}], "agreement": {"margin": 2.0, "all methods": {"on_each_member's_sign": {"agree": 2, "disagree": 0}, "on_each_pair's_order": {"agree": 1, "disagree": 0}}, "PBEsol against r²SCAN": {"on_each_member's_sign": {"agree": 2, "disagree": 0}, "on_each_pair's_order": {"agree": 1, "disagree": 0}, "mean_difference": -10.5, "mean_absolute_difference_as_percent_of_the_mean_size": 5.7, "mean_absolute_difference_in_changes_between_members_as_percent_of_their_mean_size": 25.0}, "LDA against r²SCAN": {"on_each_member's_sign": {"agree": 2, "disagree": 0}, "on_each_pair's_order": {"agree": 1, "disagree": 0}, "mean_difference": -12.5, "mean_absolute_difference_as_percent_of_the_mean_size": 6.8, "mean_absolute_difference_in_changes_between_members_as_percent_of_their_mean_size": 25.0}}}]}